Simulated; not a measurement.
{"material": "amorphous SiO₂/largely crystalline HfO₂ with an oxide layer of 50% V and 50% Y, at 3.6×10¹⁴ cations/cm²", "family": "thinner and thicker dipole layers between amorphous silica and largely crystalline hafnia", "design": {"dopant": "V", "codopant": "Y", "share": 50, "cations": 4}, "added_cations_1e14_per_cm2": {"V": 1.81, "Y": 1.81}, "method": "Learned potentials made this structure. NEP89 quenched the two films, and PET-MAD relaxed them, and then, with every mass set to 25 u, melted the middle of the stack at 5000 K, held it at 3200 K for 4.5 ps, cooled it to 1400 K in 9 ps and then to 100 K, and relaxed it. r²SCAN at 500 eV (PAW, Γ point, dipole correction) then relaxed it for up to 12 steps, towards 0.12 eV/Å. Atoms tagged 0 stayed where the potentials put them, and those tagged 2 moved as one body. The undoped stacks' and crystalline oxides' values were calculated beforehand in the DFT code, with the same PAW files. A threshold shift is the vacuum step of a blank, which is the same stack with a layer of HfO₂, less this stack's. The blank's layer has as many cations as this one. What HSE06 adds to the blank is taken from a blank with eight. No cell was tested for whether bonds still join the silica to the hafnia.", "check_against_measurements": "At this dose the method failed its check. With La, Al and Y, mean shifts from the blank were 0.165 V off, where predicting no shift gives 0.166, though the three came out in the measured order. From the stack with no layer, which wasn't the check's zero, they were 0.05 V off. The measured values were interpolated or scaled from other doses, and the other elements and quantities are unchecked at this one. No measured shift was compared for V. Measured with Y alone, in other stacks: −0.14 V for 0.1 nm of its oxide, and −0.22 V for 0.7 nm (Zheng et al., IEEE Transactions on Electron Devices, 2022).", "limits": "There is no silicon channel, gate metal or fixed charge, and the layer was put at the interface by hand. The potentials have no explicit long-range electrostatics. PET-MAD's energies favour large dipoles more than r²SCAN's do, so it probably exaggerates differences between layers. The slab's free faces can set its gap. The melt's height is fixed by an assumed volume for each oxide, which the added thickness mostly repeats.", "note": "This is one small glass. Its step scatters from glass to glass by 0.6 to 1.2 V, depending on the layer, so only the mean of many is a prediction. A state's shares are as the DFT code divides it among the atoms, and another division would give other shares.", "zero_of_the_shifts": "The blank only adds HfO₂ to HfO₂, which should shift nothing, yet its vacuum step lies 0.21 ± 0.05 V from that of the stack with no layer, for an unknown cause. So the zero of these shifts is unsure by about that much, and those from the blank were mostly more negative than the measured ones. This layer's mean shift is negative from the blank and positive from the stack with no layer, so the calculation doesn't show which way it moves a threshold.", "threshold_shift_of_all_cells_V": {"mean": -0.202, "standard_error": 0.075, "cells": 128, "mean_from_the_stack_with_no_layer": 0.011}, "r2SCAN": {"vacuum_step_hafnia_less_silica_eV": -1.821, "slab_gap_eV": 2.224, "highest_filled_state_shares": {"O": 0.96, "Si": 0.03, "Hf": 0.0, "Y": 0.01, "V": 0.0}, "lowest_empty_state_shares": {"O": 0.25, "Si": 0.0, "Hf": 0.03, "Y": 0.01, "V": 0.71}, "threshold_shift_V": 0.222, "largest_force_left_eV_per_angstrom": 0.099, "dopants": {"V": {"effective_coordination_number": 4.2, "oxygen_bond_angstrom": 1.753, "share_of_its_oxygens_on_Si": 0.22, "share_of_its_oxygens_on_Hf": 0.67}, "Y": {"effective_coordination_number": 4.56, "oxygen_bond_angstrom": 2.228, "share_of_its_oxygens_on_Si": 0.56, "share_of_its_oxygens_on_Hf": 0.44}}, "Si_O_Si_bridges": 43, "oxygens_on_one_Si": 10, "O_O_bonds": 0}, "structure_from_the_learned_potentials": {"cell_angstrom": [10.5, 10.5, 28.0], "elements": "O O Si O O Si O Si Si O O O Si O O O O O O O O O O Si O O O O O Si Si O Si Si O O O O Si O O O O Si Si O Si Si Si O O Si Si O Si O O O Si O O O Si O Si O O Si O O O Si O O Hf O O O Hf O Hf O O O O O O Hf O O Hf O O O O O Hf O Hf O Hf O Hf O Hf Hf O Hf Hf Hf O Hf O O Hf O O Hf O Hf O Hf O O O O O O O O Hf Hf O Hf O O O O Hf O Hf O O O Y O V O O O V O O Y O O", "tags": "101110010000011110111100011001100101111000100010100000101101001000011010121221211211122112111121122211222212222121212122112212211112111222211212111111111111", "positions_angstrom": [[6.045, 7.528, 10.763], [4.267, 9.809, 8.729], [2.84, 1.322, 11.625], [4.312, 4.964, 14.236], [9.946, 1.383, 11.991], [1.011, 0.326, 6.681], [6.202, 9.382, 6.808], [5.775, 0.784, 12.014], [4.406, 6.244, 7.15], [1.91, 1.123, 5.58], [3.037, 5.492, 7.541], [6.726, 3.792, 5.12], [10.164, 8.204, 6.569], [0.876, 6.923, 10.295], [6.722, 1.034, 13.327], [4.394, 1.6, 11.981], [8.222, 3.243, 11.634], [7.624, 4.59, 7.539], [1.716, 8.067, 12.546], [8.151, 8.982, 11.435], [2.238, 2.796, 11.728], [2.571, 0.79, 10.123], [8.337, 10.475, 7.799], [10.288, 6.881, 9.11], [7.386, 8.302, 8.847], [1.984, 4.014, 9.318], [5.321, 9.735, 11.902], [5.408, 3.419, 7.402], [9.9, 5.67, 8.104], [1.484, 9.466, 13.342], [4.722, 8.329, 11.326], [10.489, 1.35, 7.387], [3.357, 1.663, 6.107], [1.682, 4.062, 10.902], [8.288, 2.269, 6.467], [10.148, 3.404, 13.676], [2.21, 5.397, 11.69], [1.429, 4.263, 15.345], [7.647, 7.897, 10.374], [9.252, 4.658, 5.617], [2.946, 2.609, 7.388], [0.332, 9.541, 5.956], [4.299, 7.385, 12.625], [2.288, 4.052, 7.716], [7.985, 3.82, 6.148], [8.599, 2.178, 9.103], [7.555, 2.574, 10.312], [4.647, 9.438, 7.188], [2.821, 9.928, 9.331], [0.233, 6.815, 5.934], [1.908, 10.267, 7.906], [6.268, 4.406, 8.392], [8.918, 1.454, 7.705], [4.84, 5.424, 5.784], [0.66, 2.885, 14.881], [10.433, 8.205, 8.183], [0.149, 6.199, 13.07], [6.5, 3.71, 9.804], [7.622, 9.087, 7.462], [8.896, 6.858, 10.094], [4.16, 0.255, 6.334], [5.475, 5.844, 8.359], [9.766, 2.96, 12.099], [4.175, 7.852, 6.94], [10.364, 5.351, 6.572], [8.543, 8.26, 6.409], [1.026, 4.237, 6.715], [1.192, 6.674, 11.899], [3.286, 8.688, 10.484], [4.233, 2.712, 5.19], [6.734, 1.233, 10.76], [5.255, 3.833, 5.806], [0.079, 3.942, 11.094], [6.686, 0.738, 22.819], [6.532, 2.483, 18.711], [6.689, 4.237, 22.829], [1.435, 0.736, 22.82], [5.908, 2.525, 16.814], [2.73, 9.478, 22.451], [0.32, 1.59, 18.46], [9.492, 3.506, 17.84], [9.456, 2.486, 21.06], [8.507, 9.511, 17.652], [0.264, 4.372, 19.115], [5.508, 0.677, 19.168], [9.127, 7.738, 22.872], [6.734, 5.984, 20.868], [3.228, 0.847, 15.451], [5.375, 4.156, 19.261], [6.731, 9.488, 20.862], [1.626, 6.111, 18.753], [2.881, 0.576, 19.224], [0.958, 6.713, 16.652], [2.753, 7.821, 18.375], [6.735, 2.494, 20.866], [10.467, 9.627, 13.777], [6.309, 5.964, 18.755], [1.483, 5.982, 20.868], [2.733, 2.482, 22.453], [6.687, 7.739, 22.821], [4.186, 9.635, 18.823], [6.3, 6.76, 14.526], [7.982, 9.484, 22.446], [4.203, 9.48, 21.06], [0.069, 0.736, 21.346], [7.983, 2.484, 22.45], [0.475, 9.434, 16.814], [7.983, 5.984, 22.453], [2.731, 5.979, 22.455], [0.068, 7.734, 21.347], [3.876, 7.732, 22.878], [9.562, 0.53, 17.048], [3.881, 4.23, 22.88], [8.361, 1.799, 18.163], [5.317, 7.732, 21.35], [5.67, 5.443, 16.886], [4.205, 5.982, 21.067], [9.518, 7.887, 17.388], [1.434, 7.731, 22.823], [0.072, 4.235, 21.35], [5.341, 7.744, 19.203], [0.064, 5.774, 14.992], [9.127, 0.732, 22.871], [9.454, 9.486, 21.054], [7.783, 4.245, 18.523], [3.875, 0.726, 22.873], [1.485, 2.492, 20.866], [9.045, 7.087, 15.458], [10.499, 7.38, 19.086], [2.966, 2.141, 16.949], [2.269, 8.378, 16.472], [5.322, 4.234, 21.354], [3.549, 7.147, 15.431], [2.12, 2.306, 18.793], [2.711, 4.491, 18.194], [4.208, 2.484, 21.066], [1.481, 9.483, 20.864], [9.131, 4.233, 22.873], [5.317, 0.732, 21.348], [7.796, 6.734, 17.642], [7.424, 5.718, 15.853], [1.438, 4.234, 22.828], [2.218, 0.157, 12.528], [9.455, 5.985, 21.064], [3.955, 4.084, 16.351], [9.252, 4.698, 16.173], [4.611, 6.587, 14.165], [10.257, 2.32, 16.119], [4.779, 1.774, 14.8], [7.923, 1.068, 15.599], [6.6, 2.078, 15.138], [1.737, 1.767, 14.529], [2.415, 9.513, 14.718], [8.716, 10.395, 12.847], [3.731, 9.848, 16.875], [7.07, 3.669, 14.869]]}, "structure_after_r2SCAN": {"cell_angstrom": [10.5, 10.5, 28.0], "elements": "O O Si O O Si O Si Si O O O Si O O O O O O O O O O Si O O O O O Si Si O Si Si O O O O Si O O O O Si Si O Si Si Si O O Si Si O Si O O O Si O O O Si O Si O O Si O O O Si O O Hf O O O Hf O Hf O O O O O O Hf O O Hf O O O O O Hf O Hf O Hf O Hf O Hf Hf O Hf Hf Hf O Hf O O Hf O O Hf O Hf O Hf O O O O O O O O Hf Hf O Hf O O O O Hf O Hf O O O Y O V O O O V O O Y O O", "tags": "101110010000011110111100011001100101111000100010100000101101001000011010121221211211122112111121122211222212222121212122112212211112111222211212111111111111", "positions_angstrom": [[6.026, 7.434, 10.714], [4.267, 9.809, 8.729], [2.799, 1.233, 11.575], [4.194, 4.68, 13.924], [9.956, 1.317, 11.996], [1.011, 0.326, 6.681], [6.202, 9.382, 6.808], [5.698, 0.682, 11.782], [4.406, 6.244, 7.15], [1.91, 1.123, 5.58], [3.037, 5.492, 7.541], [6.726, 3.792, 5.12], [10.164, 8.204, 6.569], [0.932, 6.765, 10.203], [6.622, 0.929, 13.101], [4.368, 1.575, 11.716], [8.188, 3.139, 11.619], [7.624, 4.59, 7.539], [1.618, 8.02, 12.35], [8.042, 8.97, 11.45], [2.15, 2.685, 11.729], [2.403, 0.634, 10.136], [8.337, 10.475, 7.799], [10.288, 6.881, 9.11], [7.386, 8.302, 8.847], [1.998, 3.958, 9.315], [5.186, 9.656, 11.715], [5.408, 3.419, 7.402], [9.9, 5.67, 8.104], [1.439, 9.36, 13.223], [4.654, 8.206, 11.195], [10.489, 1.35, 7.387], [3.357, 1.663, 6.107], [1.664, 3.971, 10.883], [8.288, 2.269, 6.467], [10.141, 3.36, 13.618], [2.21, 5.29, 11.682], [1.383, 3.998, 15.292], [7.618, 7.876, 10.368], [9.252, 4.658, 5.617], [2.946, 2.609, 7.388], [0.332, 9.541, 5.956], [4.194, 7.266, 12.483], [2.288, 4.052, 7.716], [7.985, 3.82, 6.148], [8.599, 2.178, 9.103], [7.515, 2.534, 10.268], [4.647, 9.438, 7.188], [2.788, 9.842, 9.285], [0.233, 6.815, 5.934], [1.908, 10.267, 7.906], [6.268, 4.406, 8.392], [8.918, 1.454, 7.705], [4.84, 5.424, 5.784], [0.619, 2.635, 14.786], [10.433, 8.205, 8.183], [0.137, 6.105, 12.968], [6.492, 3.714, 9.808], [7.622, 9.087, 7.462], [8.928, 6.896, 10.123], [4.16, 0.255, 6.334], [5.475, 5.844, 8.359], [9.744, 2.885, 12.031], [4.175, 7.852, 6.94], [10.364, 5.351, 6.572], [8.543, 8.26, 6.409], [1.026, 4.237, 6.715], [1.186, 6.568, 11.808], [3.223, 8.526, 10.328], [4.233, 2.712, 5.19], [6.69, 1.165, 10.576], [5.255, 3.833, 5.806], [0.049, 3.878, 11.039], [6.5, 0.324, 22.568], [6.374, 2.059, 18.48], [6.503, 3.824, 22.578], [1.248, 0.322, 22.569], [5.891, 2.078, 16.537], [2.544, 9.065, 22.2], [0.181, 1.13, 18.239], [9.304, 3.128, 17.635], [9.27, 2.072, 20.809], [8.325, 9.142, 17.326], [0.1, 3.963, 18.884], [5.346, 0.282, 18.926], [8.941, 7.324, 22.621], [6.548, 5.571, 20.617], [3.181, 0.523, 15.274], [5.19, 3.719, 19.008], [6.544, 9.074, 20.611], [1.428, 5.742, 18.516], [2.733, 0.178, 19.01], [0.769, 6.371, 16.444], [2.568, 7.46, 18.178], [6.549, 2.081, 20.615], [10.443, 9.595, 13.688], [6.131, 5.536, 18.511], [1.296, 5.568, 20.617], [2.546, 2.068, 22.202], [6.5, 7.325, 22.57], [4.041, 9.211, 18.6], [6.105, 6.506, 14.387], [7.796, 9.071, 22.195], [4.016, 9.067, 20.809], [-0.118, 0.322, 21.095], [7.797, 2.07, 22.199], [0.312, 9.043, 16.605], [7.797, 5.571, 22.202], [2.545, 5.566, 22.204], [-0.118, 7.321, 21.096], [3.69, 7.318, 22.627], [9.427, 0.151, 16.781], [3.694, 3.816, 22.629], [8.207, 1.4, 17.899], [5.131, 7.318, 21.099], [5.506, 5.006, 16.641], [4.019, 5.569, 20.816], [9.325, 7.504, 17.139], [1.248, 7.318, 22.572], [-0.115, 3.822, 21.099], [5.161, 7.322, 18.958], [-0.1, 5.42, 14.789], [8.941, 0.319, 22.62], [9.268, 9.072, 20.803], [7.606, 3.843, 18.348], [3.689, 0.313, 22.622], [1.299, 2.078, 20.616], [8.871, 6.705, 15.207], [10.278, 6.991, 18.856], [2.948, 1.808, 16.783], [2.101, 8.037, 16.283], [5.136, 3.821, 21.103], [3.352, 6.741, 15.251], [1.968, 1.886, 18.579], [2.54, 4.168, 17.979], [4.021, 2.071, 20.815], [1.295, 9.069, 20.613], [8.944, 3.819, 22.623], [5.13, 0.319, 21.097], [7.602, 6.347, 17.411], [7.239, 5.352, 15.612], [1.252, 3.821, 22.577], [2.352, 0.042, 12.564], [9.269, 5.571, 20.813], [3.664, 3.835, 16.083], [9.085, 4.362, 16.033], [4.449, 6.307, 13.953], [10.169, 2.006, 15.938], [4.699, 1.427, 14.546], [7.916, 0.739, 15.232], [6.517, 1.778, 14.894], [1.705, 1.551, 14.417], [2.328, 9.207, 14.597], [8.649, 10.365, 12.865], [3.606, 9.48, 16.678], [6.947, 3.393, 14.623]]}, "run_times": ["melt and quench of 2 cells with the learned potential PET-MAD, 64 runs (156 atoms): 1,928 to 7,287 s each on 4 vCPUs (AMD EPYC, Intel Xeon).", "r²SCAN relaxation, 128 runs (156 atoms): 80 to 894 s each on 16 vCPUs (AMD EPYC, Intel Xeon).", "HSE06 single point, 4 runs (156 atoms): 507 to 569 s each on 16 vCPUs (AMD EPYC)."]}